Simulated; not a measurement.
{"material": "Sc₅Sn₃ on Ge(111)", "family": "metallic compounds on silicon and germanium", "design": {"semiconductor": "Ge", "face": "(111)", "contact": "Sc5Sn3"}, "name": "Sc₅Sn₃ on Ge(111)", "semiconductor": "Ge", "semiconductor_face": "(111)", "contact": "Sc5Sn3", "contact_structure": "relaxed from COD 8104090", "contact_space_group": "P6_3/mcm", "spin": "none, so any magnetic order is left out", "terminating_element": null, "segregated_element": null, "method": "Periodic cells of alternating semiconductor and contact, each with two interfaces and its own orientation of the contact, which takes the strain. The learned potential PET-MAD chose each cell's endings and arrangement. Our DFT code then relaxed all but the semiconductor's middle in r²SCAN (PAW, 480 eV). A barrier joins r²SCAN's Fermi level to the bulk's HSE06 band edges through the electrostatic potential in that middle, with spin–orbit coupling in the valence edge. It and the interface energy are means of the cell's two interfaces. The interface energy is against the bulk semiconductor and the strained contact, whose strain energy is the learned potential's, at the chemical potentials given, which are in the middle of any range that is left free, and against the pure element for any added atoms. That with no reservoir has each cell at the potentials that favour it least, of those that the two crystals allow. A relaxation has settled once its forces are under 0.12 eV/Å and the next step promises under 0.03 eV, or once they are under 0.35 eV/Å and two steps have gained under 0.03 eV.", "check_against_measurements": {"summary": "This method failed its comparison with measurements on such contacts. Against published barriers of 12 compound contacts on Si and Ge, half of them sputtered nitrides and most with one reading, it was 0.30 eV off (root mean square). The difference between two contacts was 0.36 eV off, which is worse than the 0.26 eV of predicting none, and had the right sign in only 7 of 18 pairs that differ by 0.2 eV or more. Three of the nitrides, including the worst miss, had an amorphous layer at the interface, which the calculation lacks, but it fails without them too. SiGe and interface energies are unchecked. So these values are this method's, and aren't known to be a real contact's.", "properties": {}}, "known_limit": "In the comparison with measurements, six of the seven contacts on Ge whose electron barriers were calculated under 0.35 eV measure 0.49 to 0.60 eV. So a low calculated electron barrier on Ge, or a high one for holes, is probably not a real contact's.", "notes": ["every interface is clean and at 0 K; the search lets the outer 3 to 4 Å of each crystal mix, which for a reactive metal can take up most or all of the contact, as that may be only 11 Å thick", "the search is short and can miss the lowest arrangement, and the barriers have no image lowering or band bending", "the k-mesh is shifted to leave out the zone's centre, so states at a band's very edge aren't sampled; a negative barrier means that the Fermi level lies in the band, and its size is rough", "VASP supplied the band edges' small steps from the k-mesh to the true extrema, and the spin–orbit shift"], "caution": "Some of these results are doubtful; see the notes after them.", "electron_barrier_eV": 0.33, "hole_barrier_eV": 0.32, "hse06_band_gap_eV": 0.65, "interface_energy_J_per_m2": -0.1, "interface_energy_with_no_reservoir_J_per_m2": 0.37, "values_are": "means over the cells", "cells_without_a_result": 0, "barrier_standard_error_eV": 0.14, "barrier_standard_error_is": "from the 0.14 eV by which such a contact's cells usually scatter", "chemical_potentials_against_the_elements_eV": {"Ge": 0.0, "Sc": -0.66, "Sn": -1.1}, "cells": [{"contact_face": "(0001)", "contact_strains_percent": [-4.7, -4.7], "area_angstrom2": 55.8, "formula": "Ge60Sc30Sn15", "electron_barrier_eV": 0.33, "hole_barrier_eV": 0.32, "interface_energy_J_per_m2": -0.1, "k_mesh": [4, 4, 1], "largest_force_eV_per_angstrom": 0.077, "relaxation_settled": true, "thickest_mixed_layer_angstrom": 2.6, "contact_atoms": 45, "contact_atoms_over_3.6_angstrom_from_the_semiconductors": 26, "structure_from_the_learned_potential": {"lattice_angstrom": [[8.027, 0.0, 0.0], [-4.013, 6.951, 0.0], [-0.813, 2.902, 41.681]], "species": ["Sc", "Sc", "Sn", "Sn", "Sn", "Sc", "Sc", "Sc", "Ge", "Sc", "Ge", "Ge", "Ge", "Ge", "Sc", "Sc", "Ge", "Ge", "Ge", "Ge", "Ge", "Ge", "Ge", "Ge", "Ge", "Ge", "Ge", "Ge", "Ge", "Ge", "Ge", "Ge", "Ge", "Ge", "Ge", "Ge", "Ge", "Ge", "Ge", "Ge", "Ge", "Ge", "Ge", "Ge", "Ge", "Ge", "Ge", "Ge", "Ge", "Ge", "Ge", "Ge", "Ge", "Ge", "Ge", "Ge", "Ge", "Ge", "Ge", "Ge", "Ge", "Ge", "Ge", "Ge", "Sc", "Ge", "Ge", "Ge", "Sc", "Ge", "Ge", "Ge", "Sc", "Ge", "Sc", "Sc", "Sn", "Sn", "Sc", "Sn", "Sc", "Sc", "Sc", "Sn", "Sc", "Sn", "Sn", "Sc", "Sc", "Sc", "Sc", "Sn", "Sn", "Sc", "Sc", "Sn", "Sc", "Sc", "Sc", "Sn", "Sc", "Sn", "Sn", "Sc", "Sc"], "cartesian_positions_angstrom": [[2.072, 3.384, -15.641], [-1.917, 5.756, -15.593], [4.511, 3.888, -14.125], [0.453, 5.222, -14.041], [1.29, 1.084, -14.032], [-1.012, 2.723, -13.99], [3.024, 6.411, -13.992], [4.199, 1.065, -13.962], [2.218, 3.419, -12.746], [-1.984, 5.677, -12.288], [6.06, 1.091, -11.846], [-1.153, 3.358, -11.049], [3.592, 6.168, -11.041], [3.674, 0.555, -11.018], [1.083, 1.646, -10.856], [1.054, 5.084, -10.854], [2.027, 3.436, -8.769], [-1.916, 3.45, -8.689], [3.951, 6.848, -8.636], [4.027, 0.049, -8.599], [4.036, 4.527, -7.812], [1.967, 1.139, -7.796], [0.055, 4.615, -7.779], [6.044, 1.168, -7.765], [2.007, 1.158, -5.325], [0.0, 4.634, -5.325], [6.02, 1.158, -5.325], [4.013, 4.634, -5.325], [4.013, 2.317, -4.506], [2.007, 5.793, -4.506], [0.0, 2.317, -4.506], [-2.007, 5.793, -4.506], [4.013, 2.317, -2.048], [2.007, 5.793, -2.048], [0.0, 2.317, -2.048], [-2.007, 5.793, -2.048], [-2.007, 3.476, -1.229], [-4.013, 6.951, -1.229], [2.007, 3.476, -1.229], [0.0, 6.951, -1.229], [6.02, 3.476, 1.229], [4.013, 6.951, 1.229], [2.007, 3.476, 1.229], [0.0, 6.951, 1.229], [0.0, 4.634, 2.048], [2.007, 1.158, 2.048], [4.013, 4.634, 2.048], [6.02, 1.158, 2.048], [0.0, 4.634, 4.506], [2.007, 1.158, 4.506], [4.013, 4.634, 4.506], [6.02, 1.158, 4.506], [2.007, 5.793, 5.325], [4.013, 2.317, 5.325], [-2.007, 5.793, 5.325], [0.0, 2.317, 5.325], [-2.0, 5.705, 7.78], [2.025, 5.806, 7.738], [-0.029, 2.33, 7.78], [4.092, 2.29, 7.878], [-3.981, 6.96, 8.558], [1.982, 3.488, 8.553], [-0.005, 6.862, 8.616], [-1.911, 3.471, 8.891], [3.999, 3.822, 10.681], [-0.081, -0.39, 10.961], [0.205, 6.129, 10.972], [1.366, 3.671, 10.951], [-1.095, 3.655, 11.866], [4.586, 1.528, 12.242], [-1.98, 6.227, 12.211], [7.02, 1.122, 12.61], [1.635, 1.852, 13.053], [4.694, 4.141, 13.296], [2.085, 5.536, 12.915], [6.268, 2.363, 15.094], [3.723, 1.168, 15.061], [0.579, 3.97, 14.881], [-1.737, 5.618, 15.085], [3.715, 6.835, 15.119], [3.465, 4.013, 15.614], [1.287, 6.285, 16.576], [1.308, 1.69, 16.597], [-1.118, 6.781, 18.182], [-0.865, 3.987, 18.248], [6.91, 1.197, 18.216], [2.072, 3.997, 18.275], [4.365, 2.362, 18.345], [4.365, 5.615, 18.394], [1.271, 1.669, 19.803], [1.252, 6.316, 19.804], [0.464, 3.994, 21.392], [3.668, 6.779, 21.37], [6.214, 2.38, 21.385], [-1.811, 5.617, 21.404], [3.671, 1.214, 21.383], [3.4, 3.997, 21.432], [1.255, 1.664, 22.948], [1.267, 6.323, 22.948], [-1.155, 6.77, 24.508], [-0.867, 3.997, 24.514], [6.889, 1.218, 24.528], [2.077, 3.986, 24.473], [4.347, 2.356, 24.544], [4.332, 5.614, 24.543]]}, "structure_relaxed_in_r2scan": {"lattice_angstrom": [[8.027, 0.0, 0.0], [-4.013, 6.951, 0.0], [-0.823, 2.906, 41.653]], "species": ["Sc", "Sc", "Sn", "Sn", "Sn", "Sc", "Sc", "Sc", "Ge", "Sc", "Ge", "Ge", "Ge", "Ge", "Sc", "Sc", "Ge", "Ge", "Ge", "Ge", "Ge", "Ge", "Ge", "Ge", "Ge", "Ge", "Ge", "Ge", "Ge", "Ge", "Ge", "Ge", "Ge", "Ge", "Ge", "Ge", "Ge", "Ge", "Ge", "Ge", "Ge", "Ge", "Ge", "Ge", "Ge", "Ge", "Ge", "Ge", "Ge", "Ge", "Ge", "Ge", "Ge", "Ge", "Ge", "Ge", "Ge", "Ge", "Ge", "Ge", "Ge", "Ge", "Ge", "Ge", "Sc", "Ge", "Ge", "Ge", "Sc", "Ge", "Ge", "Ge", "Sc", "Ge", "Sc", "Sc", "Sn", "Sn", "Sc", "Sn", "Sc", "Sc", "Sc", "Sn", "Sc", "Sn", "Sn", "Sc", "Sc", "Sc", "Sc", "Sn", "Sn", "Sc", "Sc", "Sn", "Sc", "Sc", "Sc", "Sn", "Sc", "Sn", "Sn", "Sc", "Sc"], "cartesian_positions_angstrom": [[2.084, 3.374, -15.627], [-1.909, 5.771, -15.56], [4.54, 3.866, -14.126], [0.478, 5.22, -14.013], [1.307, 1.072, -13.982], [-0.99, 2.729, -13.993], [3.057, 6.39, -13.977], [4.224, 1.049, -13.993], [2.248, 3.414, -12.779], [-1.989, 5.647, -12.283], [6.076, 1.091, -11.86], [-1.118, 3.324, -11.04], [3.596, 6.194, -11.014], [3.697, 0.557, -11.038], [1.146, 1.676, -10.849], [1.057, 5.073, -10.897], [2.036, 3.45, -8.782], [-1.908, 3.451, -8.679], [3.917, 6.83, -8.611], [3.984, 0.049, -8.603], [4.036, 4.515, -7.801], [1.933, 1.157, -7.799], [0.063, 4.612, -7.777], [6.009, 1.168, -7.775], [2.007, 1.158, -5.325], [0.0, 4.634, -5.325], [6.02, 1.158, -5.325], [4.013, 4.634, -5.325], [4.013, 2.317, -4.506], [2.007, 5.793, -4.506], [0.0, 2.317, -4.506], [-2.007, 5.793, -4.506], [4.013, 2.317, -2.048], [2.007, 5.793, -2.048], [0.0, 2.317, -2.048], [-2.007, 5.793, -2.048], [-2.007, 3.476, -1.229], [-4.013, 6.951, -1.229], [2.007, 3.476, -1.229], [0.0, 6.951, -1.229], [6.02, 3.476, 1.229], [4.013, 6.951, 1.229], [2.007, 3.476, 1.229], [0.0, 6.951, 1.229], [0.0, 4.634, 2.048], [2.007, 1.158, 2.048], [4.013, 4.634, 2.048], [6.02, 1.158, 2.048], [0.0, 4.634, 4.506], [2.007, 1.158, 4.506], [4.013, 4.634, 4.506], [6.02, 1.158, 4.506], [2.007, 5.793, 5.325], [4.013, 2.317, 5.325], [-2.007, 5.793, 5.325], [0.0, 2.317, 5.325], [-1.985, 5.708, 7.776], [2.045, 5.8, 7.74], [-0.016, 2.333, 7.776], [4.127, 2.3, 7.88], [-3.969, 6.963, 8.556], [1.998, 3.485, 8.55], [0.013, 6.864, 8.606], [-1.874, 3.486, 8.908], [4.037, 3.811, 10.695], [-0.112, -0.413, 10.952], [0.167, 6.128, 10.965], [1.364, 3.712, 10.945], [-1.091, 3.626, 11.907], [4.601, 1.516, 12.153], [-2.017, 6.15, 12.216], [6.998, 1.118, 12.608], [1.625, 1.848, 13.01], [4.694, 4.056, 13.333], [2.095, 5.544, 12.917], [6.263, 2.386, 15.179], [3.718, 1.185, 15.001], [0.563, 3.984, 14.84], [-1.753, 5.642, 15.102], [3.705, 6.852, 15.127], [3.438, 4.035, 15.626], [1.278, 6.29, 16.573], [1.298, 1.732, 16.598], [-1.124, 6.79, 18.157], [-0.869, 4.006, 18.264], [6.901, 1.221, 18.199], [2.077, 4.011, 18.295], [4.356, 2.364, 18.366], [4.365, 5.638, 18.382], [1.264, 1.668, 19.799], [1.247, 6.343, 19.801], [0.455, 4.002, 21.39], [3.669, 6.781, 21.373], [6.207, 2.384, 21.379], [-1.81, 5.632, 21.406], [3.666, 1.229, 21.396], [3.39, 4.0, 21.406], [1.242, 1.673, 22.956], [1.274, 6.335, 22.95], [-1.161, 6.77, 24.51], [-0.872, 4.004, 24.518], [6.881, 1.223, 24.541], [2.079, 3.991, 24.476], [4.338, 2.349, 24.533], [4.334, 5.628, 24.543]]}}], "notes_on_the_results": {"notes": ["in its cell the two crystals have mixed, so the interface isn't abrupt: the barrier there is that of the mixed layer found, and not of the contact's own crystal and face, and the interface energy includes the heat of that reaction, as far as this thin cell and short search let it go", "the search could add or remove atoms at the chemical potentials given, as if from a reservoir, and the interface energy includes what that gained; had the two crystals been their only source, with pure elements left over, the same cells would give 0.37 J/m², or less if those elements reacted in turn"]}, "run_times": ["structure search with the learned potential PET-MAD (105 atoms): 631 s on 16 vCPUs (AMD EPYC).", "r²SCAN relaxation in our DFT code (105 atoms): 74 s on 16 vCPUs (AMD EPYC).", "r²SCAN single point in our DFT code (105 atoms): 431 s on 16 vCPUs (AMD EPYC)."]}